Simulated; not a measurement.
{"title": "Selective deposition: H₂ [hydrogen] on what RuCp₂ [bis(cyclopentadienyl)ruthenium] leaves on methylated amorphous SiO₂ (a model of SiOCH), with 2.8 Si–CH₃ and 1.4 OH per nm²", "notation": "A star marks what is bound to the surface. Cp is cyclopentadienyl. Where an atom is called the face's, it may be the fragment's.", "series": [{"series": "Selective deposition: H₂ [hydrogen] on what RuCp₂ [bis(cyclopentadienyl)ruthenium] leaves on each surface", "what_changes": "the surface"}, {"series": "Selective deposition: H₂ [hydrogen] on what each precursor leaves on methylated amorphous SiO₂ (a model of SiOCH), with 2.8 Si–CH₃ and 1.4 OH per nm²", "what_changes": "the precursor"}, {"series": "Selective deposition: each co-reactant on what RuCp₂ [bis(cyclopentadienyl)ruthenium] leaves on methylated amorphous SiO₂ (a model of SiOCH), with 2.8 Si–CH₃ and 1.4 OH per nm²", "what_changes": "the co-reactant"}], "method": {"slab": "The slab was cut from a glass that the learned potential PET-MAD-S 1.6 quenched from the melt, and that r²SCAN+rVV10 relaxed to zero stress. Its lower part is held, and the cut bonds there are capped with H or OH. That potential chose which silanols to condense, and CH₃ then took the place of four of the six OH that were left. One OH lies in the open, and the other is sheltered, on a Si that also bears a CH₃. r²SCAN+rVV10 relaxed that, and found none of a learned potential's annealed forms lower. It carries the product of the fastest first reaction that was found, O–H* + RuCp₂ → O–Ru(C₅H₅)* + CpH. For this record DFT relaxed all but the 34 held atoms of the slab's 119 (RuSi₂₉C₉H₂₄O₅₆), in a periodic cell of 12.05 by 12.04 Å at 91° (1.45 nm²) that is 27.5 Å high.", "dft": "Plane-wave PAW DFT, with a cutoff of 540 eV (around which the plane waves fade out), the Γ point alone, Gaussian smearing of 0.01 eV and a dipole correction. Each gas is one molecule in a box, at the same cutoff. Structures were converged on r²SCAN+rVV10's own forces, to 0.03 eV/Å unless a doubt says otherwise, by our optimiser, in which a learned potential only chooses the next point. Each energy is then a single point with a search for lower electronic states, magnetic ones included. The values in HSE06-D3(BJ), optB88-vdW, rev-vdW-DF2 and ωB97M-V are such single points on r²SCAN+rVV10's structures, and not those methods' own minima or saddles.", "search_for_poses": "The bound state is the lowest unreacted one that the searches for reactions met, so only places near the reacting sites were tried.", "search_for_reactions": "The sorts of reaction were chosen by rule, from the molecule's groups and the face's sites. Each was searched with the potential PET-MAD (PET-MAD-S 1.6, learned from r²SCAN without spin), with D3(BJ) added, from many docked starts at a few sites of each kind, by climbing from half-made bonds and by driving them. A second search with a learned potential proposed further paths. DFT followed the likeliest paths of the likeliest sorts, going by their tops and by how firmly their products are held. A product is its own path's, and a lower one may lie at another site. A saddle has a negative curvature in DFT, and was followed down on both sides. No barrier was searched for between the gas, the bound state and a path's own start. A lower path, or another reaction altogether, may exist.", "warnings": "The optimiser's points go through the program's interface for dynamics, which can warn of a trajectory's energy whenever the search jumps to an unrelated structure. A real change of electronic state at a given structure shows against its single point, and is then listed as a doubt.", "states": "All of these are r²SCAN+rVV10's, unless a key names another method. An atom's number is its place in the cell, and a bonded neighbour is any atom within about 1.3 times the sum of the covalent radii, which at a saddle can be a mere contact. Energies count from the surface before the step, with any arriving gas far away. An imaginary wavenumber is from DFT's curvature along a direction that the optimiser's model gave, so its size is a lower limit. Atoms' moments are Hirshfeld's. A slab's gap and edges are those of the whole thin slab at its k-points, surface states and underside included, so they aren't the material's own. Where a molecule has no bound empty level, its LUMO is a state of its box. The dipole is the whole cell's, and is positive where its positive end is on top. Positions are those of the molecule and the atoms that hold it, with the vacuum along +z."}, "known_errors": ["This method's transition states missed our check against measurements: r²SCAN+rVV10 put 18 of 19, mostly of small molecules on silicon and metals, lower against the gas than experiments do, and was off by 0.38 eV on average (76% of their mean size, or 3.7 decades in a rate at 250 °C), and rev-vdW-DF2 by 0.30 eV (59%). A second check judged r²SCAN+rVV10's mean errors by pass marks that we fixed beforehand. Its measurements are mostly of small molecules, and its desorptions mostly of weakly bound ones, near 200 K. The 55 free-energy barriers to desorption from metals were 22% off, mostly too high, which passes, but is no better than guessing one value for all (rev-vdW-DF2 was 30% off, mostly too low, and misses). Without Au and Ag r²SCAN+rVV10's error is 32%, which would miss. The 31 on bare oxides and graphite were 18% off, which passes (rev-vdW-DF2 was 29% off, and misses). The 20 prefactors of desorption were 1.5 decades off, mostly too high, which only just passes, but is no better than guessing one value for all. The 16 free-energy barriers to a first reaction on metals were 26% off, mostly too low, which misses (rev-vdW-DF2 was 26% off, mostly too low, and misses). The 14 free-energy barriers to a layer's decomposition on metals were 51% off, mostly too high, which misses, and is no better than guessing one value for all (rev-vdW-DF2 was 50% off, and misses). The worst was four times too high, in a perfect layer that left its fragments no free site, and 3 more layers gave no value. The 10 chances that a precursor reacts at a collision were 4.2 decades off, too high in 8, which misses, and is no better than guessing one value for all (rev-vdW-DF2 was 4.0 decades off, too high in 8, and misses). About half of those references are our estimates from the dose that saturates a face, whereas the calculation is for its best site. The 12 chances that H₂ or CH₄ reacts at a collision with a metal were 1.6 decades off, too high in 12, which passes (rev-vdW-DF2 was 1.0 decades off, too high in 10, and passes). The 43 full layers' densities were 27% off, which misses. On metals the outcome was right for 42 of 43 molecules that react on heating, and 18 of 27 that leave whole, which misses. Another 5 of its slowest cases hadn't ended. No rate was checked for a precursor of Mo, Ru or Hf, on a native oxide, or for any precursor on a layer.", "In r²SCAN+rVV10, 39 bound states moved by 0.02 eV on average (1% of the binding), and by 0.2 eV at most. The tops of 34 fastest reactions moved by 0.11 eV (11% of the barrier): four were lower by 0.1 to 0.5 eV, and three were higher, the worst by 0.8 and 1.2 eV. Once a slower reaction's top fell by 0.5 eV, which made it the fastest. Both searches share their potentials and their rules for sites, so they can miss the same path.", "Outside the rates, energies are electronic ones, extrapolated to no smearing, with no zero-point, thermal or entropy terms and no spin–orbit coupling. They hold for this slab and coverage, and the slab's size wasn't varied for this case.", "The face is one ideal slab, without steps, defects or impurities other than any that its description names, and it carries one such molecule in each cell.", "These are calculated steps on ideal slabs, and no forecast of whether or where a film grows, even where the methods agree. A rule that we built on such steps called 22 of 50 published cases of selective deposition rightly (44%), where always saying “no selectivity” gets 25.", "The SiOCH slab may not be in its lowest form. "], "doubts": ["This is one patch of 1.5 nm² of one glass, whose sites differ from each other and from other patches'. It has strained small rings, and hollows about 5 Å deep. Its methyls are all on top, where a real low-k film also has them inside, and often pores."], "binding": {"value": {"quantity": "adsorption energy, which is negative where it binds. With its sign turned it's the barrier to desorption, if none lies in the way of adsorption", "eV": {"r²SCAN+rVV10": -0.5, "HSE06-D3(BJ)": -0.51, "optB88-vdW": -0.35, "rev-vdW-DF2": -0.4, "ωB97M-V": -0.46}, "agreement": "The slab's 5 methods with dispersion agree on the sign, and span 0.16 eV, or 32% of r²SCAN+rVV10's value."}, "held_by": "2 bonds between its H and the face's Ru", "shortest_distances_Å": {"its H to the face's Ru": 1.73}, "its_most_stretched_bond": "H–H, by 15%", "states": {"the surface alone": {"bonded_neighbours_Å": {"Ru109": "O106 1.92, C113 2.09, C112 2.10, C114 2.11, C111 2.13, C110 2.13"}, "bader_charges_e": {"Ru109": 0.75}, "gap_eV": {"r²SCAN+rVV10": 2.35, "HSE06-D3(BJ)": 3.62}, "band_edges_from_the_vacuum_eV": {"r²SCAN+rVV10": {"highest_filled": -4.64, "lowest_empty": -2.29}, "HSE06-D3(BJ)": {"highest_filled": -5.33, "lowest_empty": -1.71}}, "dipole_e_Å": 0.1}, "the free molecule": {"bonded_neighbours_Å": {"H120": "H121 0.74", "H121": "H120 0.74"}, "bader_charges_e": {"H120": 0.0, "H121": 0.0}, "homo_lumo_gap_eV": {"r²SCAN+rVV10": 10.91, "HSE06-D3(BJ)": 11.49}}, "the bound molecule": {"bonded_neighbours_Å": {"Ru109": "H121 1.73, H120 1.79, O106 2.00, C114 2.11, C112 2.12, C113 2.13, C111 2.14, C110 2.16", "H120": "H121 0.85, Ru109 1.79", "H121": "H120 0.85, Ru109 1.73"}, "bader_charges_e": {"Ru109": 0.82, "H120": -0.04, "H121": 0.01, "sum over the atoms from the gas": -0.02}, "gap_eV": {"r²SCAN+rVV10": 2.38, "HSE06-D3(BJ)": 3.65}, "dipole_e_Å": 0.14}}, "vibrations": {"method": "r²SCAN+rVV10, harmonic, with imaginary wavenumbers written as negative", "moving_atoms": "H2", "zero_point_energy_less_the_reactants_eV": 0.16, "wavenumbers_per_cm": [2947, 1684, 1037, 557, 414, 301]}, "positions_Å": "Ru109 12.91 13.61 16.21; H120 12.59 14.45 14.66; H121 13.32 14.74 14.97"}, "reactions": [{"sort": "transfer of its hydrogen to the fragment's C₅H₅", "equation": "Ru(C₅H₅)* + H₂ → RuH* + CpH", "reacting_bonds": {"where_the_path's_search_began": "at the grafted Ru, with the molecule's hydrogen going straight to the C₅H₅", "bonds_to_form": ["H121–C110", "Ru109–H120"], "bonds_to_break": ["H120–H121"], "bonds_free_to_break_or_stay": ["Ru109–C110", "Ru109–C111", "Ru109–C112", "Ru109–C113", "Ru109–C114"]}, "outcome": "One saddle was found on the path.", "doubts": ["Some of these results are doubtful; see the notes after them."], "values": [{"quantity": "barrier, from the bound molecule to the highest saddle", "eV": {"r²SCAN+rVV10": 1.45, "HSE06-D3(BJ)": 1.57, "optB88-vdW": 1.35, "rev-vdW-DF2": 1.4, "ωB97M-V": 1.69}, "agreement": "The slab's 5 methods with dispersion span 0.34 eV, or 23% of r²SCAN+rVV10's value."}, {"quantity": "energy of the highest saddle, from the reactants apart", "eV": {"r²SCAN+rVV10": 0.94, "HSE06-D3(BJ)": 1.06, "optB88-vdW": 1.0, "rev-vdW-DF2": 1.0, "ωB97M-V": 1.24}, "agreement": "The slab's 5 methods with dispersion agree on the sign, and span 0.30 eV, or 32% of r²SCAN+rVV10's value."}, {"quantity": "reaction energy with all the products on the surface, from the reactants apart", "eV": {"r²SCAN+rVV10": -0.14, "HSE06-D3(BJ)": -0.07, "optB88-vdW": -0.08, "rev-vdW-DF2": -0.09, "ωB97M-V": 0.13}, "agreement": "The slab's 5 methods with dispersion disagree on the sign, and span 0.27 eV, or 193% of r²SCAN+rVV10's value."}, {"quantity": "reaction energy with the by-product in the gas, from the reactants apart", "eV": {"r²SCAN+rVV10": 2.9, "HSE06-D3(BJ)": 2.79, "optB88-vdW": 3.18, "rev-vdW-DF2": 3.21, "ωB97M-V": 2.78}, "agreement": "The slab's 5 methods with dispersion agree on the sign, and span 0.43 eV, or 15% of r²SCAN+rVV10's value."}, {"quantity": "desorption energy of the by-product, which includes the surface's relaxation afterwards, with no barrier searched for", "eV": {"r²SCAN+rVV10": 3.04, "HSE06-D3(BJ)": 2.86, "optB88-vdW": 3.26, "rev-vdW-DF2": 3.29, "ωB97M-V": 2.65}, "agreement": "The slab's 5 methods with dispersion agree on the sign, and span 0.64 eV, or 21% of r²SCAN+rVV10's value."}], "notes": ["Where two minima follow each other on the path, the saddle between them wasn't located. They can differ in conformation or in bonding."], "states": [{"state": "the path's start", "is": "a minimum", "energy_eV": -0.5, "lengths_Å": {"H121–C110": 2.63, "Ru109–H120": 1.79, "H120–H121": 0.85, "Ru109–C110": 2.16, "Ru109–C111": 2.14, "Ru109–C112": 2.12, "Ru109–C113": 2.13, "Ru109–C114": 2.11}, "bonded_neighbours_Å": {"Ru109": "H121 1.73, H120 1.79, O106 2.00, C114 2.11, C112 2.12, C113 2.13, C111 2.14, C110 2.16", "C110": "H115 1.08, C111 1.43, C114 1.43, Ru109 2.16", "C111": "H116 1.08, C110 1.43, C112 1.44, Ru109 2.14", "C112": "H117 1.08, C113 1.43, C111 1.44, Ru109 2.12", "C113": "H118 1.08, C112 1.43, C114 1.44, Ru109 2.13", "C114": "H119 1.08, C110 1.43, C113 1.44, Ru109 2.11", "H120": "H121 0.85, Ru109 1.79", "H121": "H120 0.85, Ru109 1.73"}, "bader_charges_e": {"Ru109": 0.82, "C110": -0.1, "C111": -0.1, "C112": -0.09, "C113": -0.1, "C114": -0.09, "H120": -0.04, "H121": 0.01, "sum over the atoms from the gas": -0.02}, "gap_eV": {"r²SCAN+rVV10": 2.38, "HSE06-D3(BJ)": 3.65}, "dipole_e_Å": 0.14, "other_bonds_since_the_reactants": "Ru109–H121 formed"}, {"state": "the saddle", "is": "a saddle", "energy_eV": 0.94, "lengths_Å": {"H121–C110": 1.1, "Ru109–H120": 1.58, "H120–H121": 3.0, "Ru109–C110": 2.45, "Ru109–C111": 2.07, "Ru109–C112": 2.09, "Ru109–C113": 2.26, "Ru109–C114": 2.21}, "angles_deg": {"H120–H121–C110": 85, "Ru109–C110–H121": 91, "H121–H120–Ru109": 64, "C110–Ru109–H120": 98, "C111–Ru109–H120": 79, "C112–Ru109–H120": 105, "C113–Ru109–H120": 142, "C114–Ru109–H120": 136}, "imaginary_wavenumber_per_cm": 151, "bonded_neighbours_Å": {"Ru109": "H120 1.58, O106 1.95, C111 2.07, C112 2.09, C114 2.21, C113 2.26, C110 2.45", "C110": "H121 1.10, H115 1.10, C111 1.51, C114 1.53, Ru109 2.45", "C111": "H116 1.08, C112 1.43, C110 1.51, Ru109 2.07", "C112": "H117 1.08, C111 1.43, C113 1.44, Ru109 2.09", "C113": "H118 1.08, C114 1.40, C112 1.44, Ru109 2.26", "C114": "H119 1.08, C113 1.40, C110 1.53, Ru109 2.21", "H120": "Ru109 1.58", "H121": "C110 1.10"}, "bader_charges_e": {"Ru109": 0.84, "C110": 0.01, "C111": -0.1, "C112": -0.08, "C113": -0.08, "C114": -0.16, "H120": -0.17, "H121": 0.03}, "moments_muB": {"cell": 0.0}, "gap_eV": {"r²SCAN+rVV10": 1.23, "HSE06-D3(BJ)": 2.49}, "dipole_e_Å": 0.25}, {"state": "intermediate 1", "is": "a minimum", "energy_eV": -0.13, "lengths_Å": {"H121–C110": 1.09, "Ru109–H120": 1.54, "H120–H121": 2.14, "Ru109–C110": 2.73, "Ru109–C111": 2.16, "Ru109–C112": 2.11, "Ru109–C113": 2.1, "Ru109–C114": 2.14}}, {"state": "the path's end", "is": "a minimum", "energy_eV": -0.14, "lengths_Å": {"H121–C110": 1.09, "Ru109–H120": 1.54, "H120–H121": 2.17, "Ru109–C110": 2.73, "Ru109–C111": 2.17, "Ru109–C112": 2.11, "Ru109–C113": 2.09, "Ru109–C114": 2.13}, "bonded_neighbours_Å": {"Ru109": "H120 1.54, O106 1.91, C113 2.09, C112 2.11, C114 2.13, C111 2.17", "C110": "H121 1.09, H115 1.10, C114 1.51, C111 1.52", "C111": "H116 1.08, C112 1.42, C110 1.52, Ru109 2.17", "C112": "H117 1.08, C111 1.42, C113 1.43, Ru109 2.11", "C113": "H118 1.08, C114 1.43, C112 1.43, Ru109 2.09", "C114": "H119 1.08, C113 1.43, C110 1.51, Ru109 2.13", "H120": "Ru109 1.54", "H121": "C110 1.09"}, "bader_charges_e": {"Ru109": 0.78, "C110": 0.09, "C111": -0.08, "C112": -0.13, "C113": -0.14, "C114": -0.07, "H120": -0.07, "H121": 0.03}, "gap_eV": {"r²SCAN+rVV10": 2.3, "HSE06-D3(BJ)": 3.57}, "dipole_e_Å": 0.19}, {"state": "the surface after the step", "is": "a minimum", "lengths_Å": {"Ru109–H120": 1.57}, "bonded_neighbours_Å": {"Ru109": "H120 1.57, O106 1.97, O73 2.34", "H120": "Ru109 1.57"}, "bader_charges_e": {"Ru109": 0.74, "H120": -0.15}, "moments_muB": {"cell": 2.0, "Ru109": 1.84}, "gap_eV": {"r²SCAN+rVV10": 1.36, "HSE06-D3(BJ)": 2.91}, "band_edges_from_the_vacuum_eV": {"r²SCAN+rVV10": {"highest_filled": -4.72, "lowest_empty": -3.36}, "HSE06-D3(BJ)": {"highest_filled": -5.6, "lowest_empty": -2.69}}, "dipole_e_Å": -0.37, "other_bonds_since_the_reactants": "O73–Ru109 formed"}, {"state": "the leaving gas", "is": "a molecule of C₅H₆", "lengths_Å": {"H121–C110": 1.1}, "bonded_neighbours_Å": {"C110": "H115 1.10, H121 1.10, C111 1.50, C114 1.50", "C111": "H116 1.08, C112 1.35, C110 1.50", "C112": "H117 1.08, C111 1.35, C113 1.46", "C113": "H118 1.08, C114 1.35, C112 1.46", "C114": "H119 1.08, C113 1.35, C110 1.50", "H121": "C110 1.10"}, "bader_charges_e": {"C110": 0.02, "C111": -0.05, "C112": -0.04, "C113": -0.04, "C114": -0.05, "H121": 0.03}, "homo_lumo_gap_eV": {"r²SCAN+rVV10": 4.15, "HSE06-D3(BJ)": 5.0}}], "positions_Å": {"the saddle": "O106 10.98 12.91 15.90; Ru109 12.76 13.62 16.24; C110 14.85 14.85 16.62; C111 14.81 13.48 16.00; C112 14.38 12.54 16.99; C113 13.92 13.27 18.14; C114 13.92 14.64 17.82; H115 15.85 15.14 16.97; H116 15.32 13.23 15.09; H117 14.44 11.46 16.91; H118 13.50 12.83 19.03; H119 13.60 15.44 18.47; H120 12.87 13.47 14.67; H121 14.53 15.63 15.91", "the surface after the step": "O73 14.21 9.64 14.87; O106 11.31 12.66 15.75; Ru109 12.63 11.21 15.59; H120 13.70 11.74 16.59"}, "notes_on_the_results": {"doubts": ["Another proposed path, which might be lower, came to nothing in DFT. The path has a hump, at which no saddle was found.", "The total spin changes between the path's end and the products apart. The crossing between the spin states wasn't calculated, and may lie higher or slow the step.", "The single point of the saddle, whose energy is the one used, lies 0.05 eV below the run that made its structure, so the two are probably in different electronic states."]}}, {"sort": "scission of its H–H bond across the fragment's bond to the face", "equation": "Ru(C₅H₅)* + H₂ → RuH(C₅H₅)* + H*, with that H on an atom that held the fragment", "reacting_bonds": {"where_the_path's_search_began": "with its hydrogen going to an O atom bonded to one Ru and one Si", "bonds_to_form": ["H121–O106", "Ru109–H120"], "bonds_to_break": ["H120–H121"], "bonds_free_to_break_or_stay": ["Ru109–O106"]}, "outcome": "One saddle was found on the path. The product has a lower form, which DFT relaxed from another start, and the way to it wasn't calculated. The reaction energy is that form's.", "clusters": "A value “on a cluster” is the slab's in ωB97M-V, plus the named method's less ωB97M-V's on C5H10ORuSi, which is cut from each structure around the reacting atoms, with H on its 3 cut bonds. A gas is its own cluster. Those runs are the DFT code's, all-electron and scalar-relativistic, with the functionals in x2c-TZVPPall with added diffuse functions, and with no counterpoise correction. CCSD(T) is on restricted Hartree–Fock orbitals, with a frozen core and frozen natural orbitals, in x2c-TZVPPall, and MP2 adds the step to x2c-QZVPPall with diffuse functions, without extrapolating. Whatever the cluster leaves out, such as most of a molecule's binding by dispersion, stays the hybrid's. As a test of the cut, the change from r²SCAN+rVV10 to ωB97M-V in the barrier differs by 0.04 eV between cluster and slab, or 4% of that value.", "values": [{"quantity": "barrier, from the bound molecule to the highest saddle", "eV": {"r²SCAN+rVV10": 0.98, "HSE06-D3(BJ)": 0.93, "optB88-vdW": 0.98, "rev-vdW-DF2": 0.97, "ωB97M-V": 1.0}, "agreement": "The slab's 5 methods with dispersion span 0.07 eV, or 7% of r²SCAN+rVV10's value."}, {"quantity": "energy of the highest saddle, from the reactants apart", "eV": {"r²SCAN+rVV10": 0.48, "HSE06-D3(BJ)": 0.42, "optB88-vdW": 0.63, "rev-vdW-DF2": 0.57, "ωB97M-V": 0.54}, "agreement": "The slab's 5 methods with dispersion agree on the sign, and span 0.21 eV, or 44% of r²SCAN+rVV10's value."}, {"quantity": "reaction energy with all the products on the surface, from the reactants apart", "eV": {"r²SCAN+rVV10": 0.17, "HSE06-D3(BJ)": 0.04, "optB88-vdW": 0.31, "rev-vdW-DF2": 0.26, "ωB97M-V": 0.14}, "agreement": "The slab's 5 methods with dispersion agree on the sign, and span 0.27 eV, or 159% of r²SCAN+rVV10's value."}], "notes": ["CCSD(T) on a cluster gave no energy for the surface before the step, the path's start, the saddle and the path's end. Its T₁ diagnostic of 0.029 is too large for one reference to be trusted."], "states": [{"state": "the saddle", "is": "a saddle", "energy_eV": 0.48, "lengths_Å": {"H121–O106": 1.18, "Ru109–H120": 1.76, "H120–H121": 1.12, "Ru109–O106": 2.17}, "angles_deg": {"H120–H121–O106": 152, "Ru109–O106–H121": 60, "H121–H120–Ru109": 79, "O106–Ru109–H120": 68}, "imaginary_wavenumber_per_cm": 970, "bonded_neighbours_Å": {"O106": "H121 1.18, Si71 1.61, Ru109 2.17", "Ru109": "H120 1.76, H121 1.89, C112 2.10, C111 2.10, C113 2.10, C110 2.13, C114 2.19, O106 2.17", "H120": "Ru109 1.76", "H121": "O106 1.18, Ru109 1.89"}, "bader_charges_e": {"O106": -1.46, "Ru109": 0.7, "H120": -0.35, "H121": 0.46, "sum over the atoms from the gas": 0.1}, "gap_eV": {"r²SCAN+rVV10": 2.13, "HSE06-D3(BJ)": 3.41}, "dipole_e_Å": -0.09}, {"state": "the settled product", "bonded_neighbours_Å": {"O106": "H121 0.98, Si71 1.60", "Ru109": "H120 1.67, H92 1.98, C110 2.10, C114 2.11, C113 2.12, C111 2.15, C112 2.23, C90 2.37", "H120": "Ru109 1.67", "H121": "O106 0.98"}, "bader_charges_e": {"O106": -1.49, "Ru109": 0.57, "H120": -0.36, "H121": 0.62}, "gap_eV": {"r²SCAN+rVV10": 1.94, "HSE06-D3(BJ)": 3.14}, "dipole_e_Å": -0.2}]}], "rates": {"about": "Rates are by transition-state theory, from each named method's energies on r²SCAN+rVV10's structures, with a value for each temperature. The spread is the range of the methods' logarithms. rev-vdW-DF2 and optB88-vdW are close kin, so their agreement shows little. Gases are ideal, with their translation, rigid rotation, symmetry number and spin. Calculated vibrations are r²SCAN+rVV10's harmonic ones, of the whole molecule and of the surface's light atoms that it engages. A small imaginary one counts as real, and any under 50 cm⁻¹ is raised to that. Estimated vibrations come from a rule of ours, which turns a gas's rigid motions into soft vibrations and is fitted to calculated ones, so their prefactors are only typical ones. On 919 calculated states, most of them outside that fit, it misses the free energy's thermal part by 12% on average (about 13-fold in a rate at 280 °C), and by far more with bulky ligands, so it's shifted to match a like calculated state where there is one. Where H₂ meets a precursor's fragment, the estimate for a top or an added product is instead the median of the like calculated ones, which misses those by 7% on average. Every site is taken to cover 0.2 nm², to match the calculated one, to ignore its neighbours and to trap each molecule that strikes it while it's empty. Desorption follows from that by detailed balance. “At once” marks a constant over kT/h, about 10¹³ s⁻¹, where this theory fails and no spread is given. A reaction's rate is how fast an unreacted site is converted for good, if that were its only reaction. A product can fall back until its by-product leaves, or until a further step uses it up, which is assumed to take a second. Only the time that a site spends unreacted is counted, so a rate can exceed that step's. The rate includes the wait for a molecule, so it can't exceed the collisions, and methods that all reach that limit may still differ on the barrier. Tunnelling, other conformers and a weakly bound molecule's free gliding are left out, so the spread isn't the whole error. These are single steps on an ideal face, and not rates of growth.", "celsius": [150, 250, 350, 450], "gas_pressure_Pa": 10, "log10_collisions_with_a_site_per_second": [5.3, 5.2, 5.2, 5.1], "the_whole_molecule": {"vibrations": "calculated", "entropy_of_adsorption_J_per_mol_K_at_250_C_and_1_bar": -121, "desorption": {"log10_prefactor_per_second_at_250_C": 15.3, "arrhenius_activation_energy_eV_at_250_C": {"r²SCAN+rVV10": 0.4, "rev-vdW-DF2": 0.29, "optB88-vdW": 0.25, "HSE06-D3(BJ)": 0.41, "ωB97M-V": 0.36}, "log10_rate_constant_per_second": {"r²SCAN+rVV10": [10.5, 11.5, 12.1, 12.5], "rev-vdW-DF2": [11.8, 12.5, 12.9, "at once"], "optB88-vdW": [12.3, 12.9, "at once", "at once"], "HSE06-D3(BJ)": [10.5, 11.4, 12.0, 12.5], "ωB97M-V": [11.1, 11.9, 12.4, 12.8], "spread": [1.8, 1.5, null, null]}}, "log10_share_of_sites_taken_if_it_did_not_react": {"r²SCAN+rVV10": [-5.3, -6.2, -6.9, -7.4], "rev-vdW-DF2": [-6.6, -7.3, -7.8, -8.1], "optB88-vdW": [-7.1, -7.7, -8.1, -8.4], "HSE06-D3(BJ)": [-5.2, -6.2, -6.8, -7.3], "ωB97M-V": [-5.8, -6.7, -7.3, -7.7], "spread": [1.9, 1.5, 1.3, 1.1]}}, "reactions": [{"equation": "Ru(C₅H₅)* + H₂ → RuH* + CpH", "note": "By r²SCAN+rVV10 at 150 °C its product mostly falls back, so its rate rests on the assumed further step, and would be higher if that is quicker.", "vibrations": "calculated and estimated", "over_its_transition_state_from_the_bound_molecule": {"log10_prefactor_per_second_at_250_C": 12.9, "arrhenius_activation_energy_eV_at_250_C": {"r²SCAN+rVV10": 1.41, "rev-vdW-DF2": 1.36, "optB88-vdW": 1.32, "HSE06-D3(BJ)": 1.54, "ωB97M-V": 1.66}, "log10_rate_constant_per_second": {"r²SCAN+rVV10": [-3.9, -0.7, 1.5, 3.1], "rev-vdW-DF2": [-3.4, -0.3, 1.8, 3.4], "optB88-vdW": [-2.8, 0.2, 2.2, 3.7], "HSE06-D3(BJ)": [-5.4, -1.9, 0.4, 2.2], "ωB97M-V": [-6.9, -3.1, -0.5, 1.3], "spread": [4.1, 3.3, 2.7, 2.4]}}, "log10_reverse_rate_constant_per_second": {"r²SCAN+rVV10": [1.1, 3.6, 5.2, 6.5], "rev-vdW-DF2": [1.1, 3.5, 5.2, 6.4], "optB88-vdW": [1.2, 3.6, 5.3, 6.5], "HSE06-D3(BJ)": [0.6, 3.1, 4.8, 6.1], "ωB97M-V": [0.8, 3.3, 5.0, 6.3], "spread": [0.6, 0.5, 0.5, 0.4]}, "desorption_of_its_by_product": {"log10_prefactor_per_second_at_250_C": 18.5, "arrhenius_activation_energy_eV_at_250_C": {"r²SCAN+rVV10": 2.9, "rev-vdW-DF2": 3.16, "optB88-vdW": 3.13, "HSE06-D3(BJ)": 2.73, "ωB97M-V": 2.52}, "log10_rate_constant_per_second": {"r²SCAN+rVV10": [-16.1, -9.5, -5.0, -1.7], "rev-vdW-DF2": [-19.1, -11.9, -7.1, -3.5], "optB88-vdW": [-18.7, -11.6, -6.8, -3.3], "HSE06-D3(BJ)": [-14.0, -7.7, -3.5, -0.5], "ωB97M-V": [-11.5, -5.7, -1.9, 1.0], "spread": [7.6, 6.2, 5.2, 4.5]}}, "log10_rate_of_first_reaching_its_product_per_site_per_second": {"r²SCAN+rVV10": [-9.2, -7.0, -5.4, -4.3], "rev-vdW-DF2": [-9.9, -7.5, -5.9, -4.7], "optB88-vdW": [-9.9, -7.5, -5.9, -4.7], "HSE06-D3(BJ)": [-10.6, -8.1, -6.4, -5.1], "ωB97M-V": [-12.7, -9.8, -7.8, -6.4], "spread": [3.5, 2.8, 2.4, 2.1]}, "log10_rate_per_site_per_second_if_it_were_the_only_reaction": {"r²SCAN+rVV10": [-10.4, -10.5, -10.7, -10.8], "rev-vdW-DF2": [-11.0, -11.0, -11.1, -11.1], "optB88-vdW": [-11.1, -11.1, -11.2, -11.2], "HSE06-D3(BJ)": [-11.3, -11.2, -11.2, -11.1], "ωB97M-V": [-13.6, -13.1, -12.8, -11.6], "spread": [3.2, 2.6, 2.1, 0.8]}}, {"equation": "Ru(C₅H₅)* + H₂ → RuH(C₅H₅)* + H*, with that H on an atom that held the fragment", "note": "By r²SCAN+rVV10 at 150 °C its product mostly falls back, so its rate rests on the assumed further step, and would be higher if that is quicker.", "vibrations": "calculated", "over_its_transition_state_from_the_bound_molecule": {"log10_prefactor_per_second_at_250_C": 13.1, "log10_rate_constant_per_second": {"r²SCAN+rVV10": [2.2, 4.3, 5.7, 6.7], "rev-vdW-DF2": [2.4, 4.4, 5.8, 6.8], "optB88-vdW": [2.2, 4.3, 5.7, 6.7], "HSE06-D3(BJ)": [2.8, 4.8, 6.1, 7.1], "ωB97M-V": [2.0, 4.1, 5.5, 6.6], "spread": [0.8, 0.7, 0.6, 0.5]}}, "log10_rate_per_site_per_second_if_it_were_the_only_reaction": {"r²SCAN+rVV10": [-13.6, -13.0, -12.6, -12.3], "rev-vdW-DF2": [-14.7, -13.8, -13.3, -12.9], "optB88-vdW": [-15.2, -14.3, -13.7, -13.3], "HSE06-D3(BJ)": [-12.1, -11.7, -11.5, -11.4], "ωB97M-V": [-13.3, -12.7, -12.4, -12.1], "spread": [3.1, 2.6, 2.2, 1.9]}}]}, "notes_on_the_results": {"doubts": ["The fragment is taken as given. By r²SCAN+rVV10 at 250 °C and 10 Pa it forms at 10^-15.1 s⁻¹ for each site."]}, "run_times": ["r²SCAN+rVV10 relaxation, with the learned potential PET-MAD choosing the steps, 15 runs (110 to 121 atoms): 70 to 320 s each on 16 vCPUs (AMD EPYC, Intel Xeon).", "r²SCAN+rVV10 single point, with a search for lower electronic states, 25 runs (110 to 121 atoms): 85 to 469 s each on 16 vCPUs (AMD EPYC, Intel Xeon).", "r²SCAN+rVV10 relaxation of a molecule in the DFT code, with the learned potential PET-MAD choosing the steps, 2 runs (2 to 11 atoms): 13 to 23 s each on 8 vCPUs (AMD EPYC).", "r²SCAN+rVV10 single point of a molecule in the DFT code, with a search for lower electronic states, 2 runs (2 to 11 atoms): 18 to 84 s each on 8 vCPUs (AMD EPYC, Intel Xeon).", "search for the step's paths with the learned potential PET-MAD and D3(BJ), 2 runs (121 atoms): 2,487 to 5,893 s each on 16 vCPUs (AMD EPYC, Intel Xeon).", "first guesses at the step's saddles with the learned potential PET-MAD and D3(BJ), 2 runs (121 atoms): 299 to 401 s each on 16 vCPUs (AMD EPYC, Intel Xeon).", "searches for saddles and their ends with a learned potential, and not DFT, 5 runs (121 atoms): 16 to 301 s each on one shared H100.", "turning groups about their bonds, with no energies: 2 s on 4 vCPUs (Intel Xeon).", "checks of the proposed structures with the learned potential PET-MAD and D3(BJ) (121 atoms): 311 s on 8 vCPUs (Intel Xeon).", "r²SCAN+rVV10 search for saddles and their ends in the DFT code, with the learned potential PET-MAD choosing the steps, 4 runs (121 atoms): 430 to 34,212 s each on 32 vCPUs (AMD EPYC, Intel Xeon).", "anneals by molecular dynamics, and relaxations with a learned potential, and not DFT, 3 runs (110 to 121 atoms): 57 to 80 s each on one shared H100.", "rev-vdW-DF2 single point of a molecule in the DFT code, with a search for lower electronic states, 2 runs (2 to 11 atoms): 10 to 22 s each on 8 vCPUs (AMD EPYC).", "optB88-vdW single point of a molecule in the DFT code, with a search for lower electronic states, 2 runs (2 to 11 atoms): 10 to 19 s each on 8 vCPUs (AMD EPYC).", "HSE06-D3(BJ) single point of a molecule in the DFT code, with a search for lower electronic states, 2 runs (2 to 11 atoms): 9 to 26 s each on 8 vCPUs (AMD EPYC).", "ωB97M-V single point of a molecule in the DFT code, with a search for lower electronic states, 2 runs (2 to 11 atoms): 25 to 69 s each on 8 vCPUs (AMD EPYC).", "rev-vdW-DF2 single point, with a search for lower electronic states, 2 runs (119 to 121 atoms): 47 to 70 s each on 16 vCPUs (AMD EPYC, Intel Xeon).", "optB88-vdW single point, with a search for lower electronic states, 2 runs (119 to 121 atoms): 48 to 77 s each on 16 vCPUs (AMD EPYC, Intel Xeon).", "HSE06-D3(BJ) single point, with a search for lower electronic states (119 atoms): 18 s on one H100.", "ωB97M-V single point, with a search for lower electronic states (119 atoms): 57 s on one H100.", "rev-vdW-DF2 single points on 3 structures in the DFT code, with a search for lower electronic states, 2 runs (121 atoms): 428 to 530 s each on 16 vCPUs (Intel Xeon).", "optB88-vdW single points on 3 structures in the DFT code, with a search for lower electronic states, 2 runs (121 atoms): 135 to 363 s each on 16 vCPUs (AMD EPYC, Intel Xeon).", "HSE06-D3(BJ) single points on 3 structures in the DFT code, with a search for lower electronic states (121 atoms): 47 s on one H100.", "ωB97M-V single points on 3 structures in the DFT code, with a search for lower electronic states (121 atoms): 141 s on one H100.", "rev-vdW-DF2 single points on 4 structures in the DFT code, with a search for lower electronic states (121 atoms): 441 s on 16 vCPUs (Intel Xeon).", "optB88-vdW single points on 4 structures in the DFT code, with a search for lower electronic states (121 atoms): 1,145 s on 16 vCPUs (Intel Xeon).", "HSE06-D3(BJ) single points on 4 structures in the DFT code, with a search for lower electronic states (121 atoms): 2,177 s on 16 vCPUs (Intel Xeon).", "ωB97M-V single points on 4 structures in the DFT code, with a search for lower electronic states (121 atoms): 6,684 s on 16 vCPUs (Intel Xeon).", "HSE06-D3(BJ) single points on 3 structures in the DFT code, with a search for lower electronic states (121 atoms): 736 s on 16 vCPUs (AMD EPYC).", "ωB97M-V single points on 3 structures in the DFT code, with a search for lower electronic states (121 atoms): 3,028 s on 16 vCPUs (AMD EPYC).", "r²SCAN+rVV10 force constants by finite differences in the DFT code, 6 runs (119 to 121 atoms): 115 to 377 s each on 16 vCPUs (AMD EPYC, Intel Xeon).", "r²SCAN+rVV10 force constants by finite differences in the DFT code (2 atoms): 25 s on 8 vCPUs (AMD EPYC).", "single points of a molecule or a capped cluster in HSE06-D3(BJ), ωB97M-V, r²SCAN+rVV10, in a triple-zeta basis, in the DFT code, 5 runs (2 to 18 atoms): 5 to 51 s each on 8 vCPUs (AMD EPYC, Intel Xeon).", "CCSD(T) of a molecule or a capped cluster in a triple-zeta basis, with MP2 in a quadruple-zeta one, in the DFT code, 4 runs (16 to 18 atoms): 109 to 359 s each on 16 vCPUs (AMD EPYC, Intel Xeon).", "CCSD(T) of a molecule or a capped cluster in a triple-zeta basis, with MP2 in a quadruple-zeta one, in the DFT code (2 atoms): 5 s on 8 vCPUs (AMD EPYC).", "HSE06-D3(BJ) single point, with a search for lower electronic states (121 atoms): 287 s on 16 vCPUs (Intel Xeon).", "ωB97M-V single point, with a search for lower electronic states (121 atoms): 960 s on 16 vCPUs (AMD EPYC)."]}